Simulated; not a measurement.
{"material": "amorphous SiO₂/largely crystalline HfO₂ with an oxide layer of 75% Al and 25% Ho", "family": "dipole layers between amorphous silica and largely crystalline hafnia", "design": {"dopant": "Al", "codopant": "Ho", "share": 25}, "added_cations_1e14_per_cm2": {"Al": 5.44, "Ho": 1.81}, "method": "Learned potentials made this structure. NEP89 quenched the two films, and PET-MAD relaxed them, and then, with every mass set to 25 u, melted the middle of the stack at 5000 K, held it at 3200 K for 4.5 ps, cooled it to 1400 K in 9 ps and then to 100 K, and relaxed it. r²SCAN in our DFT code at 500 eV (PAW, Γ point, dipole correction) then relaxed it for up to 12 steps, towards 0.12 eV/Å. Atoms tagged 0 stayed where the potentials put them, and those tagged 2 moved as one body. The undoped stacks' and crystalline oxides' values were calculated beforehand in our DFT code, with the same PAW files. A threshold shift is the vacuum step of a blank, which is the same stack with a layer of HfO₂, less this stack's. The learned potential is poor for open 4f shells, so it melted Y in place of Ho, and only the DFT relaxation tells the two apart. There Ho is trivalent, with its 4f electrons held in the core, so their levels are left out of the gap.", "check_against_measurements": "This method missed its check: for six elements, differences between mean shifts were 0.32 V off, where 0.25 was allowed and predicting no change gives 0.44. That supports a large change's direction, and not its size. The other quantities are unchecked. Measured with Al alone, in other stacks: +40 mV for each 10¹⁴/cm² (Suarez-Segovia et al., IEEE Electron Device Letters), and +0.12 V for 0.56 nm of its oxide (Zheng et al., IEEE Transactions on Electron Devices, 2022). No measured shift was compared for Ho.", "limits": "There is no silicon channel, gate metal or fixed charge, and the layer was put at the interface by hand. The potentials have no explicit long-range electrostatics. PET-MAD's energies favour large dipoles more than r²SCAN's do, so it probably exaggerates differences between layers. The slab's free faces can set its gap. The melt's height is fixed by an assumed volume for each oxide, which the added thickness mostly repeats.", "note": "This is one small glass. Its step scatters from glass to glass by 0.6 to 1.2 V, depending on the layer, so only the mean of many is a prediction. A state's shares are as our DFT code divides it among the atoms, and another division would give other shares.", "caution": "Some of these results are doubtful; see the notes after them.", "zero_of_the_shifts": "The blank only adds HfO₂ to HfO₂, which should shift nothing, yet its vacuum step lies 0.26 ± 0.05 V from that of the stack with no layer, for an unknown cause. So the zero of these shifts is unsure by about that much, and those from the blank were mostly more negative than the measured ones.", "threshold_shift_of_all_cells_V": {"mean": 0.084, "standard_error": 0.072, "cells": 127, "mean_from_the_stack_with_no_layer": 0.348}, "r2SCAN": {"vacuum_step_hafnia_less_silica_eV": -1.642, "slab_gap_eV": 4.463, "highest_filled_state_shares": {"O": 0.95, "Si": 0.0, "Hf": 0.05, "Ho": 0.0, "Al": 0.0}, "lowest_empty_state_shares": {"O": 0.51, "Si": 0.01, "Hf": 0.44, "Ho": 0.02, "Al": 0.03}, "threshold_shift_V": 0.635, "largest_force_left_eV_per_angstrom": 0.07, "dopants": {"Al": {"effective_coordination_number": 4.18, "oxygen_bond_angstrom": 1.792, "share_of_its_oxygens_on_Si": 0.33, "share_of_its_oxygens_on_Hf": 0.57}, "Ho": {"effective_coordination_number": 5.18, "oxygen_bond_angstrom": 2.222, "share_of_its_oxygens_on_Si": 0.45, "share_of_its_oxygens_on_Hf": 0.45}}, "Si_O_Si_bridges": 41, "oxygens_on_one_Si": 14, "O_O_bonds": 0}, "structure_from_the_learned_potentials": {"cell_angstrom": [10.5, 10.5, 29.0], "elements": "O Si O Si O O O O O O Si O Si O O O O Si O Si O O O Si O O Si O O O O Si Si Si O O Si O Si O O O O O O O Si Si Si O Si O Si Si O Si O O O O Si O Si Si O O O O O O Si O O Hf O O Hf Hf Hf Hf O Hf O O Hf O Hf Hf Hf Hf O Hf O O O Hf O O Hf Hf O O O O O O O O O O O Hf Hf O O O O O Hf O Hf Hf O Hf Hf O O O Hf O O O O O O O Hf O O O O O O O O Ho Al Ho Al O O O O O Al Al O Al O Al O O O O", "tags": "01110011101001001010010001100110000011100011000111010000011110111111101121121222211212222111122112211222212212121121222121121112222112111112121111111111111111111111", "positions_angstrom": [[3.092, 1.121, 7.744], [9.822, 8.734, 11.527], [5.371, 5.718, 9.924], [6.166, 0.019, 10.512], [2.183, 6.984, 5.953], [3.866, 6.94, 7.994], [1.565, 2.257, 9.644], [10.046, 8.124, 10.045], [2.951, 1.264, 11.733], [9.058, 6.115, 8.662], [3.18, 10.291, 10.917], [5.565, 9.463, 7.586], [1.804, 0.98, 8.71], [0.354, 5.634, 10.556], [3.583, 2.873, 5.93], [0.832, 9.074, 6.591], [9.245, 2.181, 10.402], [8.568, 6.41, 7.152], [2.042, 10.245, 9.758], [7.041, 9.083, 8.147], [3.903, 4.361, 8.227], [7.058, 5.025, 16.331], [1.005, 6.893, 8.265], [4.42, 4.039, 6.713], [9.868, 6.897, 6.262], [2.998, 9.14, 12.031], [6.186, 4.943, 11.116], [9.535, 0.22, 5.583], [8.294, 2.97, 8.213], [0.602, 2.006, 12.212], [4.578, 10.362, 10.153], [8.001, 0.454, 6.116], [0.483, 0.132, 6.318], [3.167, 1.306, 6.139], [6.786, 10.088, 5.378], [8.024, 4.979, 6.529], [1.801, 5.399, 11.251], [2.756, 7.602, 14.341], [7.979, 6.917, 12.967], [7.524, 7.674, 7.394], [7.779, 2.079, 5.937], [0.487, 0.898, 7.765], [6.932, 9.256, 9.76], [0.446, 8.194, 12.534], [7.997, 10.326, 7.645], [5.934, 3.531, 6.92], [3.774, 6.914, 6.349], [7.845, 2.627, 9.74], [1.83, 2.379, 11.214], [9.836, 10.334, 11.413], [7.532, 3.424, 6.861], [5.204, 4.059, 12.014], [3.947, 5.738, 9.1], [5.308, 9.598, 5.989], [4.627, 8.132, 5.637], [0.841, 7.464, 6.741], [4.285, 0.281, 5.571], [7.282, 3.978, 10.417], [6.199, 10.492, 12.103], [8.392, 8.218, 12.094], [9.633, 1.396, 11.745], [4.343, 5.45, 5.885], [10.374, 6.68, 9.41], [2.866, 9.053, 13.676], [6.956, 6.001, 12.115], [1.773, 5.855, 12.8], [2.301, 3.874, 11.359], [2.86, 6.074, 10.244], [8.559, 1.68, 12.852], [1.712, 0.873, 5.506], [8.274, 3.89, 16.365], [9.293, 6.139, 13.526], [3.774, 3.143, 21.615], [6.483, 8.468, 18.402], [2.754, 10.007, 18.022], [8.975, 8.389, 23.57], [1.341, 8.342, 18.32], [10.272, 3.138, 23.198], [2.36, 8.39, 22.097], [5.024, 3.138, 23.199], [6.495, 10.138, 21.807], [8.041, 9.177, 15.624], [7.917, 2.892, 15.216], [9.024, 6.637, 21.612], [9.129, 10.159, 19.349], [8.974, 1.391, 23.569], [10.272, 6.638, 23.197], [10.273, 10.137, 23.199], [7.609, 1.388, 22.094], [0.426, 7.05, 14.147], [2.549, 8.278, 19.957], [0.969, 5.054, 17.418], [7.849, 3.316, 17.894], [9.024, 10.137, 21.612], [3.726, 8.391, 23.573], [6.564, 4.967, 18.388], [8.217, 9.582, 17.645], [3.725, 4.895, 23.574], [2.359, 4.891, 22.098], [3.803, 6.464, 19.401], [7.742, 6.685, 18.281], [0.916, 4.888, 23.62], [3.725, 1.392, 23.572], [8.975, 4.89, 23.57], [1.247, 6.64, 21.809], [1.428, 5.623, 15.45], [9.025, 3.139, 21.611], [6.168, 8.388, 23.618], [8.011, 1.329, 19.974], [6.497, 3.138, 21.809], [1.441, 1.274, 16.022], [5.023, 10.138, 23.199], [1.615, 1.267, 18.001], [7.298, 7.549, 14.328], [6.168, 1.388, 23.62], [0.365, 9.963, 17.491], [1.246, 3.139, 21.81], [1.246, 10.14, 21.81], [7.61, 4.888, 22.094], [6.258, 8.551, 16.394], [2.359, 1.39, 22.098], [9.3, 6.639, 19.47], [7.855, 8.554, 19.993], [7.609, 8.389, 22.095], [4.041, 10.002, 19.554], [4.805, 4.308, 19.119], [2.965, 1.54, 19.739], [3.774, 10.14, 21.614], [5.023, 6.638, 23.198], [6.495, 6.638, 21.807], [3.775, 6.641, 21.614], [0.008, 6.848, 17.807], [9.361, 0.348, 15.295], [0.917, 8.389, 23.622], [2.832, 3.568, 13.951], [10.406, 1.521, 19.07], [9.085, 3.053, 19.535], [7.785, 4.808, 20.011], [4.491, 5.279, 14.433], [0.917, 1.388, 23.622], [5.269, 6.514, 17.854], [6.168, 4.887, 23.62], [4.985, 8.155, 19.746], [10.252, 4.742, 19.201], [9.816, 4.305, 16.508], [2.688, 1.475, 14.243], [2.707, 5.337, 14.253], [5.708, 6.622, 15.588], [4.604, 3.678, 13.566], [6.757, 1.416, 9.897], [5.668, 10.324, 18.635], [6.976, 0.164, 14.703], [2.541, 4.926, 20.056], [4.92, 2.004, 14.004], [3.31, 3.379, 19.577], [0.425, 10.179, 15.65], [10.059, 8.433, 15.349], [5.586, 0.395, 13.663], [10.37, 8.502, 19.695], [8.255, 1.406, 14.494], [4.113, 10.018, 14.155], [2.487, 6.611, 17.897], [2.132, 3.322, 18.004], [1.598, 9.947, 14.255]]}, "structure_after_r2SCAN": {"cell_angstrom": [10.5, 10.5, 29.0], "elements": "O Si O Si O O O O O O Si O Si O O O O Si O Si O O O Si O O Si O O O O Si Si Si O O Si O Si O O O O O O O Si Si Si O Si O Si Si O Si O O O O Si O Si Si O O O O O O Si O O Hf O O Hf Hf Hf Hf O Hf O O Hf O Hf Hf Hf Hf O Hf O O O Hf O O Hf Hf O O O O O O O O O O O Hf Hf O O O O O Hf O Hf Hf O Hf Hf O O O Hf O O O O O O O Hf O O O O O O O O Ho Al Ho Al O O O O O Al Al O Al O Al O O O O", "tags": "01110011101001001010010001100110000011100011000111010000011110111111101121121222211212222111122112211222212212121121222121121112222112111112121111111111111111111111", "positions_angstrom": [[3.092, 1.121, 7.744], [9.842, 8.771, 11.499], [5.377, 5.74, 9.917], [6.187, 0.034, 10.51], [2.183, 6.984, 5.953], [3.866, 6.94, 7.994], [1.576, 2.262, 9.639], [10.055, 8.147, 10.022], [2.966, 1.289, 11.73], [9.058, 6.115, 8.662], [3.206, 10.32, 10.908], [5.565, 9.463, 7.586], [1.804, 0.98, 8.71], [0.351, 5.663, 10.569], [3.583, 2.873, 5.93], [0.832, 9.074, 6.591], [9.269, 2.232, 10.398], [8.568, 6.41, 7.152], [2.054, 10.252, 9.763], [7.041, 9.083, 8.147], [3.903, 4.361, 8.227], [7.113, 5.112, 16.293], [1.005, 6.893, 8.265], [4.42, 4.039, 6.713], [9.868, 6.897, 6.262], [3.049, 9.172, 12.025], [6.199, 4.974, 11.108], [9.535, 0.22, 5.583], [8.294, 2.97, 8.213], [0.616, 2.01, 12.212], [4.599, 10.407, 10.14], [8.001, 0.454, 6.116], [0.483, 0.132, 6.318], [3.167, 1.306, 6.139], [6.786, 10.088, 5.378], [8.024, 4.979, 6.529], [1.8, 5.418, 11.253], [2.808, 7.645, 14.322], [8.01, 6.952, 12.948], [7.524, 7.674, 7.394], [7.779, 2.079, 5.937], [0.487, 0.898, 7.765], [6.934, 9.262, 9.759], [0.472, 8.254, 12.514], [7.997, 10.326, 7.645], [5.934, 3.531, 6.92], [3.774, 6.914, 6.349], [7.857, 2.647, 9.741], [1.835, 2.392, 11.208], [9.833, 10.37, 11.38], [7.532, 3.424, 6.861], [5.211, 4.115, 12.022], [3.947, 5.738, 9.1], [5.308, 9.598, 5.989], [4.627, 8.132, 5.637], [0.841, 7.464, 6.741], [4.285, 0.281, 5.571], [7.283, 3.996, 10.41], [6.217, 10.5, 12.102], [8.417, 8.247, 12.069], [9.643, 1.429, 11.732], [4.343, 5.45, 5.885], [10.372, 6.692, 9.406], [2.92, 9.099, 13.667], [6.993, 6.028, 12.098], [1.801, 5.895, 12.797], [2.282, 3.89, 11.367], [2.862, 6.074, 10.241], [8.562, 1.719, 12.833], [1.712, 0.873, 5.506], [8.324, 3.974, 16.339], [9.335, 6.194, 13.513], [3.831, 3.234, 21.588], [6.53, 8.562, 18.365], [2.803, 10.097, 18.002], [9.032, 8.48, 23.542], [1.382, 8.436, 18.305], [10.328, 3.229, 23.17], [2.417, 8.482, 22.07], [5.08, 3.23, 23.172], [6.552, 10.23, 21.78], [8.098, 9.237, 15.598], [7.988, 2.951, 15.208], [9.081, 6.729, 21.585], [9.178, 10.255, 19.314], [9.031, 1.482, 23.542], [10.328, 6.729, 23.17], [10.33, 10.229, 23.171], [7.665, 1.48, 22.067], [0.465, 7.109, 14.122], [2.598, 8.371, 19.93], [1.018, 5.143, 17.412], [7.895, 3.405, 17.865], [9.08, 10.228, 21.585], [3.782, 8.482, 23.546], [6.614, 5.048, 18.356], [8.272, 9.661, 17.616], [3.782, 4.986, 23.546], [2.416, 4.983, 22.071], [3.852, 6.544, 19.355], [7.784, 6.763, 18.26], [0.972, 4.98, 23.593], [3.782, 1.483, 23.545], [9.032, 4.981, 23.543], [1.303, 6.732, 21.782], [1.469, 5.698, 15.448], [9.082, 3.23, 21.584], [6.225, 8.479, 23.59], [8.067, 1.42, 19.949], [6.554, 3.229, 21.782], [1.514, 1.34, 15.989], [5.08, 10.229, 23.172], [1.668, 1.357, 17.964], [7.335, 7.588, 14.31], [6.224, 1.479, 23.593], [0.411, 10.055, 17.467], [1.303, 3.23, 21.783], [1.303, 10.232, 21.782], [7.666, 4.98, 22.067], [6.325, 8.61, 16.365], [2.415, 1.481, 22.071], [9.338, 6.734, 19.448], [7.903, 8.644, 19.962], [7.665, 8.48, 22.067], [4.091, 10.09, 19.524], [4.852, 4.409, 19.106], [3.016, 1.634, 19.714], [3.831, 10.231, 21.587], [5.079, 6.729, 23.171], [6.552, 6.729, 21.78], [3.832, 6.733, 21.586], [0.053, 6.928, 17.808], [9.42, 0.411, 15.259], [0.974, 8.48, 23.594], [2.865, 3.619, 13.956], [10.452, 1.614, 19.026], [9.136, 3.143, 19.508], [7.826, 4.892, 19.984], [4.53, 5.323, 14.454], [0.974, 1.479, 23.594], [5.317, 6.588, 17.805], [6.224, 4.979, 23.592], [5.029, 8.238, 19.7], [10.302, 4.827, 19.195], [9.86, 4.398, 16.504], [2.742, 1.518, 14.208], [2.748, 5.396, 14.254], [5.758, 6.685, 15.568], [4.632, 3.729, 13.576], [6.785, 1.428, 9.903], [5.716, 10.417, 18.607], [7.018, 0.228, 14.702], [2.586, 5.015, 20.023], [4.954, 2.05, 13.996], [3.36, 3.469, 19.549], [0.483, 10.246, 15.623], [10.12, 8.498, 15.34], [5.628, 0.446, 13.656], [10.419, 8.601, 19.68], [8.295, 1.46, 14.479], [4.155, 10.077, 14.146], [2.534, 6.71, 17.868], [2.19, 3.408, 17.982], [1.654, 9.996, 14.243]]}, "notes_on_the_results": {"known_limit": "Where our DFT code holds a lanthanide's 4f shell in the core, it uses pslibrary's PAW files with an added f projector. That projector was set by agreement with VASP, so a repeat in VASP isn't wholly independent. "}, "run_times": ["melt and quench of 2 cells with the learned potential PET-MAD, 64 runs (164 atoms): 3,241 to 6,886 s each on 4 vCPUs (AMD EPYC, Intel Xeon).", "r²SCAN relaxation in our DFT code, 128 runs (164 atoms): 120 to 968 s each on 16 vCPUs (AMD EPYC, Intel Xeon).", "HSE06 single point in our DFT code, 4 runs (164 atoms): 566 to 756 s each on 16 vCPUs (AMD EPYC, Intel Xeon)."]}